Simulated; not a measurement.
{"formula": "ZnInGaBr4", "space_group": "P2_1/m", "property": "Bader charges", "method": {"name": "r²SCAN+rVV10, with Bader's analysis of the density", "program": "our DFT code", "known_error": "In our tests on over 100 crystals, our DFT code's and VASP's mean charges of an element differed by 0.01 e in the median, and by about 0.3 e at most, in perchlorates, where our DFT code's match a calculation with all the electrons."}, "notes": ["A Bader charge is not an oxidation state: in a salt it's usually smaller, and in an alloy it also counts how the atoms share the space.", "Our own script averages the atoms' charges, and gives any maximum of the density on a bond between two like atoms of a non-metal or metalloid to those atoms.", "The remaining notes are on the crystal's structure and ground state.", "The gap of a halide in r²SCAN+rVV10 is typically 25 to 35% too narrow, by our tests."], "values": {"mean_charges_e": {"Zn": 1.0, "In": 0.77, "Ga": 0.69, "Br": -0.61}, "mean_basin_volumes_Å3": {"Zn": 13.0, "In": 30.5, "Ga": 24.6, "Br": 36.3}}, "structure": {"cell": {"a": 6.903, "b": 7.276, "c": 8.977, "beta": 108.84}, "sites": [["Zn", "2e", 0.2109, 0.25, 0.3015], ["In", "2e", 0.7439, 0.25, 0.9299], ["Ga", "2e", 0.7703, 0.25, 0.4479], ["Br", "2e", 0.4248, 0.25, 0.1379], ["Br", "2e", 0.4132, 0.25, 0.5744], ["Br", "4f", -0.0183, 0.5085, 0.2399]], "relaxed_in": "r²SCAN+rVV10", "starting_structure": "a calculated one from the Alexandria database"}, "ground_state": {"method": "r²SCAN+rVV10", "program": "our DFT code", "energy_above_hull_meV_per_atom": 63, "magnetic_order": "none"}, "run_times": {"this_property": ["Our DFT code, r²SCAN+rVV10 single point with Bader charges (14 atoms, 96 k-points): 43 s on 16 vCPUs (AMD EPYC)."]}}